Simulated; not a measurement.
{"formula": "TlMnCl3", "space_group": "Pm-3m", "property": "cell", "units": {"volume": "Å³ per atom", "a": "Å"}, "notes": ["A calculated cell leaves out zero-point and thermal expansion, unless its method names them.", "The starting structure is a calculated one from the Materials Project, with 5 atoms in the primitive cell.", "The ground states with a U are in r²SCAN+U+rVV10 (U = 1.7 eV on Mn) and PBE+U (U = 3.9 eV on Mn).", "Each ground state has the lowest of a few collinear magnetic orders, which needn't be the real crystal's.", "A method without structure_from relaxed the crystal itself. Its time sums all of its runs on this crystal, with any search of magnetic orders. A method with structure_from starts from that ground state, whose runs its time leaves out, and so does one with relaxed_again_from, which then relaxes the crystal by its own method. Runs on elements and free atoms, which many crystals share, are mostly left out too. Machines differ, so like runs' times can differ severalfold. K-points are counted before symmetry."], "caution": "Some of these results are doubtful; see the notes after them.", "calculated": {"the local density approximation": [{"method": "LDA", "program": "our DFT code", "values": {"volume": 22.34, "a": 4.816}, "magnetic_order": "antiferromagnetic", "vCPU_hours": 0.076, "longest_run": "Our DFT code, LDA relaxation (5 atoms, 686 k-points, spin-polarised, 2 steps): 7 s on 4 vCPUs (AMD EPYC)"}], "GGAs": [{"method": "AM05", "program": "VASP 6.6.1", "values": {"volume": 24.41, "a": 4.96}, "magnetic_order": "antiferromagnetic"}, {"method": "BLYP", "program": "our DFT code", "values": {"volume": 27.23, "a": 5.144}, "magnetic_order": "antiferromagnetic", "vCPU_hours": 0.068, "longest_run": "Our DFT code, BLYP single point with band energies (10 atoms, 5×5×5 k-mesh, bands at 21 k-points, spin-polarised): 8 s on 4 vCPUs (AMD EPYC)"}, {"method": "PBE", "program": "our DFT code", "values": {"volume": 25.57, "a": 5.038}, "magnetic_order": "antiferromagnetic", "vCPU_hours": 0.079, "longest_run": "Our DFT code, PBE relaxation (10 atoms, 4×4×4 k-mesh, spin-polarised, 5 steps): 7 s on 4 vCPUs (AMD EPYC)"}, {"method": "PBEsol", "program": "our DFT code", "values": {"volume": 23.69, "a": 4.911}, "magnetic_order": "antiferromagnetic", "vCPU_hours": 0.081, "longest_run": "Our DFT code, PBEsol relaxation (5 atoms, 5×5×5 k-mesh, spin-polarised, 5 steps): 6 s on 4 vCPUs (AMD EPYC)"}, {"method": "revPBE", "program": "our DFT code", "values": {"volume": 27.04, "a": 5.132}, "magnetic_order": "antiferromagnetic", "vCPU_hours": 0.071, "longest_run": "Our DFT code, revPBE relaxation (10 atoms, 4×4×4 k-mesh, spin-polarised, 5 steps): 7 s on 4 vCPUs (AMD EPYC)"}, {"method": "RPBE", "program": "our DFT code", "values": {"volume": 27.56, "a": 5.165}, "magnetic_order": "antiferromagnetic", "vCPU_hours": 0.071, "longest_run": "Our DFT code, RPBE single point with band energies (10 atoms, 5×5×5 k-mesh, bands at 21 k-points, spin-polarised): 8 s on 4 vCPUs (AMD EPYC)"}], "GGAs with dispersion forces": [{"method": "BEEF-vdW", "program": "VASP 6.6.1", "values": {"volume": 26.79, "a": 5.116}, "magnetic_order": "antiferromagnetic"}, {"method": "optB86b-vdW", "program": "VASP 6.6.1", "values": {"volume": 24.44, "a": 4.963}, "magnetic_order": "antiferromagnetic"}, {"method": "optB88-vdW", "program": "VASP 6.6.1", "values": {"volume": 24.81, "a": 4.987}, "magnetic_order": "antiferromagnetic"}, {"method": "PBE+D3", "program": "our DFT code", "caution": "Some of these results are doubtful; see the notes after them.", "values": {"volume": 25.52, "a": 5.034}, "magnetic_order": "antiferromagnetic", "vCPU_hours": 0.081, "longest_run": "Our DFT code, PBE+D3 single point with band energies (10 atoms, 6×6×6 k-mesh, bands at 20 k-points, spin-polarised): 8 s on 4 vCPUs (AMD EPYC)"}, {"method": "rev-vdW-DF2", "program": "VASP 6.6.1", "values": {"volume": 24.55, "a": 4.97}, "magnetic_order": "antiferromagnetic"}, {"method": "rVV10", "program": "VASP 6.6.1", "values": {"volume": 24.93, "a": 4.995}, "magnetic_order": "antiferromagnetic"}, {"method": "vdW-DF-cx", "program": "VASP 6.6.1", "values": {"volume": 24.13, "a": 4.942}, "magnetic_order": "antiferromagnetic"}, {"method": "vdW-DF2", "program": "VASP 6.6.1", "values": {"volume": 26.98, "a": 5.128}, "magnetic_order": "antiferromagnetic"}, {"method": "vdW-DF3-opt2", "program": "VASP 6.6.1", "values": {"volume": 24.29, "a": 4.952}, "magnetic_order": "antiferromagnetic"}], "meta-GGAs": [{"method": "LAK", "program": "VASP 6.6.1", "values": {"volume": 25.87, "a": 5.057}, "magnetic_order": "antiferromagnetic"}, {"method": "MS2", "program": "VASP 6.6.1", "values": {"volume": 24.85, "a": 4.99}, "magnetic_order": "antiferromagnetic"}, {"method": "revTPSS", "program": "VASP 6.6.1", "values": {"volume": 24.85, "a": 4.99}, "magnetic_order": "antiferromagnetic"}, {"method": "r²SCAN", "program": "our DFT code", "values": {"volume": 25.05, "a": 5.003}, "magnetic_order": "antiferromagnetic", "vCPU_hours": 0.093, "longest_run": "Our DFT code, r²SCAN single point with band energies (10 atoms, 6×6×6 k-mesh, bands at 20 k-points, spin-polarised): 9 s on 4 vCPUs (AMD EPYC)"}, {"method": "r²SCAN", "program": "VASP 6.6.1", "values": {"volume": 25.04, "a": 5.003}, "magnetic_order": "antiferromagnetic"}, {"method": "r²SCAN+D3", "program": "our DFT code", "caution": "Some of these results are doubtful; see the notes after them.", "values": {"volume": 25.18, "a": 5.012}, "magnetic_order": "antiferromagnetic", "vCPU_hours": 0.099, "longest_run": "Our DFT code, r²SCAN+D3 single point with band energies (10 atoms, 6×6×6 k-mesh, bands at 20 k-points, spin-polarised): 10 s on 4 vCPUs (AMD EPYC)"}, {"method": "r²SCAN+D4", "program": "our DFT code", "values": {"volume": 24.67, "a": 4.978}, "magnetic_order": "antiferromagnetic", "vCPU_hours": 0.1, "longest_run": "Our DFT code, r²SCAN+D4 single point with band energies (10 atoms, 6×6×6 k-mesh, bands at 20 k-points, spin-polarised): 9 s on 4 vCPUs (AMD EPYC)"}, {"method": "r²SCAN+rVV10", "program": "our DFT code", "values": {"volume": 24.46, "a": 4.964}, "magnetic_order": "antiferromagnetic", "vCPU_hours": 0.17, "longest_run": "Our DFT code, r²SCAN+rVV10 single point with band energies (10 atoms, 6×6×6 k-mesh, bands at 3 k-points, spin-polarised): 8 s on 4 vCPUs (AMD EPYC)"}, {"method": "SCAN", "program": "VASP 6.6.1", "values": {"volume": 24.72, "a": 4.981}, "magnetic_order": "antiferromagnetic"}], "functionals with a Hubbard U": [{"method": "PBE+U", "program": "our DFT code", "values": {"volume": 26.6, "a": 5.105}, "magnetic_order": "antiferromagnetic", "vCPU_hours": 0.068, "longest_run": "Our DFT code, PBE+U relaxation (10 atoms, 5×5×5 k-mesh, spin-polarised, 4 steps): 8 s on 4 vCPUs (AMD EPYC)"}, {"method": "r²SCAN+U+rVV10", "program": "our DFT code", "values": {"volume": 24.84, "a": 4.989}, "magnetic_order": "antiferromagnetic", "vCPU_hours": 0.17, "longest_run": "Our DFT code, r²SCAN+U+rVV10 relaxation (10 atoms, 6×6×6 k-mesh, spin-polarised, 4 steps): 15 s on 16 vCPUs (Intel Xeon)"}], "hybrid functionals": [{"method": "B3LYP", "program": "our DFT code", "values": {"volume": 26.96, "a": 5.127}, "magnetic_order": "antiferromagnetic", "vCPU_hours": 0.64, "longest_run": "Our DFT code, B3LYP relaxation (5 atoms, 32 k-points, spin-polarised, 5 steps): 26 s on 16 vCPUs (AMD EPYC)"}, {"method": "HSE06", "program": "our DFT code", "values": {"volume": 25.79, "a": 5.052}, "magnetic_order": "antiferromagnetic", "vCPU_hours": 0.79, "longest_run": "Our DFT code, HSE06 single point (10 atoms, 16 k-points, spin-polarised): 43 s on 16 vCPUs (AMD EPYC)"}, {"method": "HSEsol", "program": "our DFT code", "values": {"volume": 24.45, "a": 4.963}, "magnetic_order": "antiferromagnetic", "vCPU_hours": 1.4, "longest_run": "Our DFT code, HSEsol relaxation (10 atoms, 16 k-points, spin-polarised, 4 steps): 2.2 min on 16 vCPUs (Intel Xeon)"}, {"method": "PBE0", "program": "our DFT code", "values": {"volume": 25.73, "a": 5.048}, "magnetic_order": "antiferromagnetic", "vCPU_hours": 0.83, "longest_run": "Our DFT code, PBE0 single point (10 atoms, 16 k-points, spin-polarised): 59 s on 16 vCPUs (AMD EPYC)"}, {"method": "r²SCAN0", "program": "our DFT code", "values": {"volume": 25.37, "a": 5.025}, "magnetic_order": "antiferromagnetic", "vCPU_hours": 0.74, "longest_run": "Our DFT code, r²SCAN0 relaxation (10 atoms, 16 k-points, spin-polarised, 4 steps): 30 s on 16 vCPUs (AMD EPYC)"}, {"method": "r²SCANh", "program": "our DFT code", "values": {"volume": 25.2, "a": 5.014}, "magnetic_order": "antiferromagnetic", "vCPU_hours": 0.78, "longest_run": "Our DFT code, r²SCANh relaxation (10 atoms, 16 k-points, spin-polarised, 4 steps): 39 s on 16 vCPUs (Intel Xeon)"}]}, "without_a_value": [{"methods": ["OFR2 in VASP"], "why": "Our set-up doesn't run it."}], "notes_on_the_results": {"notes_on_several_methods": [{"methods": ["PBE+D3", "revPBE+D3", "r²SCAN+D3", "HSE06+D3"], "note": "D3's coefficients change steeply with this crystal's size, which may have given it a false cell, energy, modulus or magnetic order."}]}}